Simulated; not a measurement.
{"formula": "Y8IrZn2", "space_group": "C2/m", "property": "Mössbauer parameters", "of": {"nucleus": "193Ir"}, "method": {"name": "r²SCAN", "program": "dft", "known_error": "These runs use the DFT code's usual PAW data, as the ground state did."}, "notes": ["The hyperfine field rests on the calculated magnetic order, leaves out its orbital and dipolar parts, which can be as large, and isn't given as a value. It has hardly been tested at this nucleus, and may be several times off.", "Spin–orbit coupling is left out, which can move the gradients at and beside Ir. In our tests it moved some heavy elements' by next to nothing, and Bi's in Bi₂Se₃ by over half.", "The gradients are those of the magnetic state, whose order, uneven filling of the orbitals or slight distortion can give a site a gradient or an asymmetry that the structure's symmetry forbids."], "caution": "The crystal's structure or ground state is in some doubt; see the notes after the results.", "structure": {"cell": {"a": 17.658, "b": 5.122, "c": 6.721, "beta": 105.14}, "sites": [["Y", "4i", 0.0878, 0, 0.4337], ["Y", "4i", 0.1598, 0, 0.9681], ["Y", "4i", 0.2979, 0, 0.676], ["Y", "4i", 0.4705, 0, 0.2095], ["Ir", "2a", 0, 0, 0], ["Zn", "4i", 0.3114, 0, 0.2675]], "relaxed_in": "r²SCAN", "starting_structure": "a calculated one from the Alexandria database"}, "values": {"sites": {"Ir": {"isomer_shift_mm_per_s": 2.27, "quadrupole_splitting_mm_per_s": -1.4, "Vzz_1e21_V_per_m2": -8.63, "asymmetry": 0.59, "Vzz_axis": "along b", "contact_hyperfine_field_T": null}}}, "ground_state": {"method": "r²SCAN", "program": "dft", "energy_above_hull_meV_per_atom": 49, "magnetic_order": "ferromagnetic", "kind_of_order_is_decided_in_this_method": false}, "notes_on_the_results": {"notes": ["The parameters are for atoms at rest. Velocities are for the γ ray of 73 keV. The splitting has the sign of eQVzz, for the ground level's tabulated quadrupole moment Q of +751 mb (Stone, IAEA, INDC(NDS)-0833, 2021).", "At Ir the calculation gives a contact hyperfine field of +4.8 T, counted as positive along the crystal's net spin moment.", "By Löwdin's projections in the DFT code, Ir's d orbitals hold 8.08 electrons, and dxy + dx²−y² − (dxz + dyz)/2 − dz² is −0.06, with z along the axis of Vzz. These counts move charge from anions to cations, so they compare only between sites with like neighbours, and to about 0.03 electron. A positive imbalance makes Vzz more positive, but uneven p orbitals, which aren't counted, often outweigh it.", "The isomer shift is against Ir metal, from the density at the nucleus by a straight line that is fitted to the measured shifts of 7 sites. So few sites make the known error itself unsure, and five of them are complex ions, which we calculated in salts of our own choice.", "The remaining notes are on the crystal's structure and ground state.", "The magnetic order is undecided, since the lowest states are too close to rank with confidence. DFT often gives a metal weak moments that the real one lacks, so this one's may not be real."]}, "run_times": {"this_property": ["r²SCAN single point with electric field gradients (11 atoms, 800 k-points, spin-polarised): 9.3 min on 16 vCPUs (Intel Xeon).", "r²SCAN single point with electric field gradients on a coarser k-mesh as a check (11 atoms, 320 k-points, spin-polarised): 2.2 min on 16 vCPUs (Intel Xeon).", "r²SCAN single point (11 atoms, 320 k-points, spin-polarised): 66 s on 16 vCPUs (AMD EPYC).", "Together these used 3.4 vCPU-hours."]}}